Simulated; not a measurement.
{"formula": "KMgAlSb2", "space_group": "C2/m", "property": "Bader charges", "method": {"name": "r²SCAN+rVV10, with Bader's analysis of the density", "program": "our DFT code", "known_error": "In our tests on over 100 crystals, our DFT code's and VASP's mean charges of an element differed by 0.01 e in the median, and by about 0.3 e at most, in perchlorates, where our DFT code's match a calculation with all the electrons."}, "notes": ["Sites are numbered by element in the order of the structure's list, and are given only where an element's atoms differ by 0.05 e or more.", "A Bader charge is not an oxidation state: in a salt it's usually smaller, and in an alloy it also counts how the atoms share the space.", "Our own script averages the atoms' charges, and gives any maximum of the density on a bond between two like atoms of a non-metal or metalloid to those atoms.", "The values leave out spin–orbit coupling.", "The remaining notes are on the crystal's structure and ground state.", "Without spin–orbit coupling, a narrow gap in r²SCAN+rVV10 of a compound of Sb, Te, Hg or Tl can be too wide as well as too narrow.", "With spin–orbit coupling a gap in r²SCAN+rVV10 is usually too narrow, so it needn't be nearer the real one than the gap without."], "structure": {"cell": {"a": 14.619, "b": 4.457, "c": 11.337, "beta": 122.9}, "sites": [["K", "4i", 0.177, 0, 0.1344], ["Mg", "4i", 0.3553, 0, 0.5819], ["Al", "4i", 0.0374, 0, 0.6894], ["Sb", "4i", 0.1582, 0, 0.576], ["Sb", "4i", 0.4439, 0, 0.1606]], "relaxed_in": "r²SCAN+rVV10", "starting_structure": "a calculated one from the Alexandria database"}, "values": {"mean_charges_e": {"K": 0.8, "Mg": 1.56, "Al": 1.62, "Sb": -1.99}, "charges_of_unlike_sites_e": {"Sb1": -2.12, "Sb2": -1.86}, "mean_basin_volumes_Å3": {"K": 24.1, "Mg": 7.2, "Al": 12.0, "Sb": 55.9}}, "ground_state": {"method": "r²SCAN+rVV10", "program": "our DFT code", "energy_above_hull_meV_per_atom": 54, "magnetic_order": "none"}, "run_times": {"this_property": ["Our DFT code, r²SCAN+rVV10 single point with Bader charges (10 atoms, 120 k-points): 37 s on 4 vCPUs (Intel Xeon)."]}}